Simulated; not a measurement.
{"formula": "TiNiRhSn", "space_group": "F-43m", "property": "Mössbauer parameters", "of": {"nucleus": "119Sn"}, "method": {"name": "r²SCAN", "program": "dft", "known_error": "In our tests its isomer shifts missed 27 measured ones by 0.12 mm/s on average, and its splittings were typically a quarter off, and too large for tin(II)."}, "notes": ["The parameters are for atoms at rest. Velocities are for the γ ray of 23.87 keV.", "The isomer shift is against CaSnO₃ or SnO₂, from the density at the nucleus by a straight line that is fitted to the measured shifts of 27 sites. How well it ranks similar crystals hasn't been tested.", "The values leave out spin–orbit coupling."], "values": {"sites": {"Sn": {"isomer_shift_mm_per_s": 1.21, "quadrupole_splitting_mm_per_s": 0}}}, "structure": {"cell": {"a": 6.205}, "sites": [["Ti", "4a", 0, 0, 0], ["Ni", "4c", 0.25, 0.25, 0.25], ["Rh", "4d", 0.75, 0.75, 0.75], ["Sn", "4b", 0.5, 0.5, 0.5]], "relaxed_in": "r²SCAN", "starting_structure": "a calculated one from the Open Quantum Materials Database"}, "ground_state": {"method": "r²SCAN", "program": "dft", "energy_above_hull_meV_per_atom": 88, "magnetic_order": "none"}, "notes_on_the_results": {"notes": ["By Löwdin's projections, Sn's valence shell holds 1.33 s and 3.22 p electrons. These counts move charge from anions to cations, so they compare only between sites with like neighbours, and to about 0.03 electron. In a few test crystals an s electron was worth about +3.6 mm/s of shift, and a p electron −0.4."]}, "run_times": {"this_property": ["r²SCAN single point with electric field gradients, 2 runs (4 atoms): 23 s (19×19×19 k-mesh) and 39 s (26×26×26 k-mesh) on 4 vCPUs (AMD EPYC).", "r²SCAN single point (4 atoms, 15×15×15 k-mesh): 16 s on 4 vCPUs (AMD EPYC).", "Together these used 5.2 vCPU-minutes."]}}